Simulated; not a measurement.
{"series": "Ions by the loss of C4H6 from Mo(C4H6)(CO)ₙ, in the gas", "what_changes": "the number of CO ligands, n", "about": "These values are gathered from the members' own records, and the series may have further members that aren't given here. A pair of members is compared in the methods that have both. The methods disagree on it if two put it in opposite orders, each by more than any stated margin, and it's otherwise too close to tell if one is within that margin. Signs are counted likewise. A percentage is null where the mean size is within the margin. Agreement between methods doesn't show that they're right.", "quantities": [{"quantity": "the threshold at 0 K of dissociative ionisation, in eV", "methods_and_checks": ["A threshold is the least energy that an electron has to bring for the parts at rest, with no barrier or resonance calculated, and a negative one means that the step gives out energy. Single points in PySCF, in a triple-zeta basis with diffuse functions (quadruple zeta for CCSD(T)), on ωB97X-D3(BJ) structures, with a shared spin–orbit shift and, unless the value is vertical, zero-point energy. A member may never have been made. Each ion has the lowest form that any start reached. Other isomers weren't searched for, and may lie lower. The check that follows covers only the members that are marked as within it. On 16 measured thresholds of dissociative ionisation (of halomethanes, three hydrides and three carbonyls), ωB97M-V is off by a mean of 0.25 eV (2.1%), which passes the limit of 3% that was set beforehand, as do its trends."], "members": [{"member": "e⁻ + Mo(C4H6) → Mo⁺ + 1,3-C4H6 + 2 e⁻", "note": "The methods disagree on the spin of Mo(C4H6): the quintet is lower in PBE0-D3(BJ) and r²SCAN-D4, by up to 0.14 eV. The relaxed Mo(C4H6) is taken as the triplet in every method. CCSD(T) is unsure, since its triples move it by 0.75 eV for this value.", "ωB97M-V": 8.07, "PBE0-D3(BJ)": 8.37, "r²SCAN-D4": 8.58, "B2GP-PLYP-D3(BJ)": 8.39, "CCSD(T)": 8.25}, {"member": "e⁻ + Mo(C4H6)(CO) → Mo(CO)⁺ + 1,3-C4H6 + 2 e⁻", "note": "ωB97M-V is 0.36 eV from CCSD(T) for this value, so the main value is unsure. CCSD(T) is unsure, since its triples move it by 1.04 eV for this value.", "ωB97M-V": 8.96, "PBE0-D3(BJ)": 9.31, "r²SCAN-D4": 9.49, "B2GP-PLYP-D3(BJ)": 9.58, "CCSD(T)": 9.32}, {"member": "e⁻ + Mo(C4H6)(CO)2 → Mo(CO)2⁺ + 1,3-C4H6 + 2 e⁻", "note": "ωB97M-V is 0.35 eV from CCSD(T) for this value, so the main value is unsure. CCSD(T) is unsure, since its triples move it by 1.18 eV for this value.", "ωB97M-V": 9.59, "PBE0-D3(BJ)": 10.11, "r²SCAN-D4": 10.33, "B2GP-PLYP-D3(BJ)": 10.38, "CCSD(T)": 9.94}, {"member": "e⁻ + Mo(C4H6)(CO)3 → Mo(CO)3⁺ + 1,3-C4H6 + 2 e⁻", "note": "ωB97M-V lies 0.36 eV outside the other functionals' range for this value, so the main value is unsure. In smaller compounds of transition metals where it did so, CCSD(T) usually lay towards the others.", "ωB97M-V": 10.05, "PBE0-D3(BJ)": 10.4, "r²SCAN-D4": 10.54, "B2GP-PLYP-D3(BJ)": 10.71}], "agreement": {"margin": 0.05, "all methods": {"on_each_member's_sign": {"agree": 4, "disagree": 0}, "on_each_pair's_order": {"agree": 6, "disagree": 0}}, "PBE0-D3(BJ) against ωB97M-V": {"on_each_member's_sign": {"agree": 4, "disagree": 0}, "on_each_pair's_order": {"agree": 6, "disagree": 0}, "mean_difference": 0.38, "mean_absolute_difference_as_percent_of_the_mean_size": 4.1, "mean_absolute_difference_in_changes_between_members_as_percent_of_their_mean_size": 10.0}, "r²SCAN-D4 against ωB97M-V": {"on_each_member's_sign": {"agree": 4, "disagree": 0}, "on_each_pair's_order": {"agree": 6, "disagree": 0}, "mean_difference": 0.567, "mean_absolute_difference_as_percent_of_the_mean_size": 6.2, "mean_absolute_difference_in_changes_between_members_as_percent_of_their_mean_size": 11.7}, "B2GP-PLYP-D3(BJ) against ωB97M-V": {"on_each_member's_sign": {"agree": 4, "disagree": 0}, "on_each_pair's_order": {"agree": 6, "disagree": 0}, "mean_difference": 0.598, "mean_absolute_difference_as_percent_of_the_mean_size": 6.5, "mean_absolute_difference_in_changes_between_members_as_percent_of_their_mean_size": 22.1}, "CCSD(T) against ωB97M-V": {"on_each_member's_sign": {"agree": 3, "disagree": 0}, "on_each_pair's_order": {"agree": 3, "disagree": 0}, "mean_difference": 0.297, "mean_absolute_difference_as_percent_of_the_mean_size": 3.3, "mean_absolute_difference_in_changes_between_members_as_percent_of_their_mean_size": 11.8}}}, {"quantity": "the threshold at 0 K of dissociative attachment, with the electron on what remains, in eV", "methods_and_checks": ["A threshold is the least energy that an electron has to bring for the parts at rest, with no barrier or resonance calculated, and a negative one means that the step gives out energy. Single points in PySCF, in a triple-zeta basis with diffuse functions (quadruple zeta for CCSD(T)), on ωB97X-D3(BJ) structures, with a shared spin–orbit shift and, unless the value is vertical, zero-point energy. A member may never have been made. Each ion has the lowest form that any start reached. Other isomers weren't searched for, and may lie lower. Thresholds of attachment aren't checked against measurements."], "members": [{"member": "e⁻ + Mo(C4H6) → Mo⁻ + 1,3-C4H6", "note": "The methods disagree on the spin of Mo(C4H6): the quintet is lower in PBE0-D3(BJ) and r²SCAN-D4, by up to 0.14 eV. The relaxed Mo(C4H6) is taken as the triplet in every method.", "ωB97M-V": 0.54, "PBE0-D3(BJ)": 0.83, "r²SCAN-D4": 0.78, "B2GP-PLYP-D3(BJ)": 0.85, "CCSD(T)": 0.46}, {"member": "e⁻ + Mo(C4H6)(CO) → Mo(CO)⁻ + 1,3-C4H6", "note": "The methods disagree on the spin of Mo(CO)⁻: the doublet is lower in B2GP-PLYP-D3(BJ), by up to 0.11 eV. The relaxed Mo(CO)⁻ is taken as the quartet in every method. In ωB97M-V, Mo(CO)⁻ is a mixture of spins (⟨S²⟩ is 4.20, against 3.75 for a pure quartet), and no energy is corrected for that.", "ωB97M-V": 1.96, "PBE0-D3(BJ)": 2.11, "r²SCAN-D4": 2.09, "B2GP-PLYP-D3(BJ)": 2.59, "CCSD(T)": 2.01}, {"member": "e⁻ + Mo(C4H6)(CO)2 → Mo(CO)2⁻ + 1,3-C4H6", "ωB97M-V": 1.88, "PBE0-D3(BJ)": 1.76, "r²SCAN-D4": 1.62, "B2GP-PLYP-D3(BJ)": 1.91, "CCSD(T)": 1.67}, {"member": "e⁻ + Mo(C4H6)(CO)3 → Mo(CO)3⁻ + 1,3-C4H6", "ωB97M-V": 1.26, "PBE0-D3(BJ)": 1.05, "r²SCAN-D4": 0.98, "B2GP-PLYP-D3(BJ)": 1.12}], "agreement": {"margin": 0.05, "all methods": {"on_each_member's_sign": {"agree": 4, "disagree": 0}, "on_each_pair's_order": {"agree": 6, "disagree": 0}}, "PBE0-D3(BJ) against ωB97M-V": {"on_each_member's_sign": {"agree": 4, "disagree": 0}, "on_each_pair's_order": {"agree": 6, "disagree": 0}, "mean_difference": 0.0275, "mean_absolute_difference_as_percent_of_the_mean_size": 13.7, "mean_absolute_difference_in_changes_between_members_as_percent_of_their_mean_size": 36.3}, "r²SCAN-D4 against ωB97M-V": {"on_each_member's_sign": {"agree": 4, "disagree": 0}, "on_each_pair's_order": {"agree": 6, "disagree": 0}, "mean_difference": -0.0425, "mean_absolute_difference_as_percent_of_the_mean_size": 16.1, "mean_absolute_difference_in_changes_between_members_as_percent_of_their_mean_size": 40.0}, "B2GP-PLYP-D3(BJ) against ωB97M-V": {"on_each_member's_sign": {"agree": 4, "disagree": 0}, "on_each_pair's_order": {"agree": 6, "disagree": 0}, "mean_difference": 0.207, "mean_absolute_difference_as_percent_of_the_mean_size": 19.7, "mean_absolute_difference_in_changes_between_members_as_percent_of_their_mean_size": 53.1}, "CCSD(T) against ωB97M-V": {"on_each_member's_sign": {"agree": 3, "disagree": 0}, "on_each_pair's_order": {"agree": 3, "disagree": 0}, "mean_difference": -0.08, "mean_absolute_difference_as_percent_of_the_mean_size": 7.8, "mean_absolute_difference_in_changes_between_members_as_percent_of_their_mean_size": 18.3}}}]}